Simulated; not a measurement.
{"formula": "RbFeSe2", "space_group": "C2/c", "property": "relaxed structure and formation energy", "method": {"name": "r²SCAN+rVV10", "program": "dft", "known_error": "On compounds with a large volume per atom in our tests, it missed measured formation enthalpies by 0.06 eV per atom and volumes by 1.7% on average. Its competing phases and elements may have used any of our builds. Put on one zero, their energies agreed within 0.13 meV per atom in nine of ten, but about one magnetic run in fifty ended in another state."}, "notes": ["A learned potential took the relaxation's first steps, and DFT finished it. No distortion of lower symmetry was looked for, except any that an order of spins or orbitals brings, so the crystal may be unstable against one.", "The hull is built from a list of measured and predicted phases of these elements, in the same method. Most of those were relaxed by a learned potential and then loosely by DFT, which in a few left the potential's cell as it was.", "In our tests the cohesive energies of 22 transition metals missed by 0.4 eV per atom on average, and a compound carries its elements' errors in proportion.", "The formation energy is relative to bcc Rb, ferromagnetic bcc Fe and trigonal Se.", "Without a U, the gap in r²SCAN+rVV10 of a compound with moments on an open d shell can be several times too narrow.", "r²SCAN+rVV10 can choose the wrong magnetic order, or give one to a crystal that really has none."], "values": {"formation_energy_eV_per_atom": -0.933, "energy_above_hull_meV_per_atom": 0, "cohesive_energy_eV_per_atom": 3.72, "band_gap_eV": 1.09, "gap_is_direct": false, "least_direct_gap_eV": 1.28, "density_g_per_cm3": 4.28, "volume_Å3_per_atom": 28.99, "magnetic_order": "antiferromagnetic", "kind_of_order_is_decided_in_this_method": true, "net_moment_μB_per_formula_unit": 0.0, "dimensions_of_bonding": 3, "is_polar": false, "nearest_neighbours_Å": {"Fe–Se": 2.36, "Rb–Se": 3.51}, "neighbours": {"Rb": "8 Se at 3.51 to 3.66 Å", "Fe": "4 Se at 2.36 Å and 2 Fe at 2.84 Å [FeSe₄ tetrahedron, angles 106 to 113°]", "Se": "2 Fe at 2.36 Å (74° apart) and 4 Rb at 3.51 to 3.66 Å"}, "lowest_mixture_of_other_formulas": [{"formula": "RbFe2Se3", "space_group": "Cmcm", "share_of_atoms": 0.6, "formation_energy_eV_per_atom": -0.786, "structure_is_from": "the Materials Project"}, {"formula": "Rb4Fe2Se5", "space_group": "P-1", "share_of_atoms": 0.275, "formation_energy_eV_per_atom": -1.053, "structure_is_by_analogy": true}, {"formula": "Rb2Se3", "space_group": "Cmc2_1", "share_of_atoms": 0.125, "formation_energy_eV_per_atom": -0.967, "structure_is_from": "the Materials Project"}], "energy_above_that_mixture_meV_per_atom": -51}, "structure": {"cell": {"a": 7.384, "b": 11.986, "c": 5.688, "beta": 112.84}, "sites": [["Rb", "4e", 0, 0.141, 0.25], ["Fe", "4e", 0, 0.5025, 0.25], ["Se", "8f", 0.1962, 0.3893, 0.1027]], "relaxed_in": "r²SCAN+rVV10", "before_relaxation": {"source": "a calculated one from the Materials Project", "space_group": "C2/c", "cell": {"a": 7.506, "b": 11.91, "c": 5.614, "beta": 111.66}, "sites": [["Rb", "4e", 0, 0.1391, 0.25], ["Fe", "4e", 0, 0.5026, 0.25], ["Se", "8f", 0.1916, 0.3896, 0.0977]]}}, "measured": ["The measured magnetic order is antiferromagnetic, in a collinear pattern, from the magnetic susceptibility, on a single crystal (Seidov et al., Physical Review B, 2016).", "The measured ordered moment of its Fe atoms is 2.66 μB, by neutron diffraction (quoted by Seidov et al., Bulletin of the Russian Academy of Sciences: Physics, 2017).", "The measured Néel temperature is 248 K, by Mössbauer spectroscopy, on needle-shaped crystals (Seidov et al., Physical Review B, 2016).", "A real order can be non-collinear, or repeat over a longer distance than any of the few arrangements that are calculated.", "An ordered moment that is measured by neutrons includes the orbital part, and in an antiferromagnet is lowered by zero-point fluctuations of the spins, while a calculated one is the spin within a sphere."], "notes_on_the_results": {"notes": ["Through its 4 Se, Fe shares edges with 2 Fe. That count leaves out Rb.", "Another structure of this formula, one built by analogy with a form of RbFeS₂, in space group C2/m, lies 8 meV per atom above the crystal.", "The relaxed crystal is itself among the listed phases, one from the Materials Project, and the Materials Project or the COD lists a sample in its space group.", "The band gap is indirect, from the zone-boundary point k = (0, 0, 0.5) to the zone-boundary point k = (0, 1, 0). The least direct gap lies at the zone-boundary point k = (0, 0, 0.5). Here k is in the reciprocal axes of the conventional cell."]}, "run_times": {"relaxation_and_ground_state": ["r²SCAN+rVV10 single point, 3 runs (8 atoms): from 7 s (45 k-points, spin-polarised) to 13 s (36 k-points, spin-polarised) on 4 vCPUs (AMD EPYC), summing to 28 s.", "r²SCAN+rVV10 single point, 27 runs (spin-polarised): from 8 s (8 atoms, 216 k-points, light settings) to 34 s (16 atoms, 126 k-points, light settings) on 16 vCPUs (AMD EPYC), summing to 7.1 min.", "r²SCAN+rVV10 relaxation, 5 runs (spin-polarised): from 10 s (8 atoms, 45 k-points, 5 steps) to 34 s (16 atoms, 50 k-points, 7 steps) on 16 vCPUs (AMD EPYC), summing to 1.7 min.", "r²SCAN+rVV10 single point (8 atoms, 45 k-points, spin-polarised): 28 s on 4 vCPUs (AMD EPYC).", "r²SCAN+rVV10 relaxation (8 atoms, 200 k-points, spin-polarised, 12 steps): 4.1 min on 16 vCPUs (AMD EPYC).", "r²SCAN+rVV10 single point with band energies, 3 runs (8 atoms, 200 k-points, spin-polarised): from 18 s (bands at 22 k-points) to 28 s (bands at 98 k-points) on 16 vCPUs (AMD EPYC), summing to 67 s.", "Together these used 3.8 vCPU-hours."]}}